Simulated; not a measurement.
{"formula": "NaCrTiS4", "space_group": "Cm", "property": "effective masses", "method": {"name": "r²SCAN without spin–orbit coupling or phonons, as the bare bands' conductivity masses, averaged over each edge's carriers at 300 K", "program": "The DFT code and BoltzTraP2 26.3.1", "known_error": "We have no test on magnets, whose masses depend strongly on the functional."}, "notes": ["A carrier's mass is the harmonic mean over directions.", "The distance to the next band is the least at one k-point, among the states within 0.1 eV of the edge.", "The moments are held in their order, which a real crystal may have lost at 300 K. Another order, even of nearly the same energy, can halve or double a heavy mass.", "Values are capped at 50 mₑ. A heavier mass is only rough, and the interpolation's noise can make it far too light.", "The remaining notes are on the crystal's structure and ground state.", "r²SCAN can choose the wrong magnetic order, or give one to a crystal that really has none."], "caution": "Some of these results are doubtful; see the notes after them.", "values": {"electron_mass_mₑ": 0.91, "electron_masses_by_direction_mₑ": {"along b": 0.3, "along c": "over 50", "normal to the bc plane": "over 50"}, "electron_density_of_states_mass_mₑ": 4.8, "effective_density_of_conduction_states_at_300_K_per_cm3": 2.6e+20, "distance_to_the_next_conduction_band_of_its_spin_eV": 0.02, "hole_mass_mₑ": 0.77, "hole_masses_by_direction_mₑ": {"along c": 0.36, "along b": 0.96, "normal to the bc plane": 36}, "hole_density_of_states_mass_mₑ": 1.7, "effective_density_of_valence_states_at_300_K_per_cm3": 5.8e+19, "distance_to_the_next_valence_band_of_its_spin_eV": 0.08}, "structure": {"cell": {"a": 13.857, "b": 3.499, "c": 5.927, "beta": 97}, "sites": [["Na", "2a", 0, 0, 0], ["Cr", "2a", 0.2509, 0, 0.1139], ["Ti", "2a", 0.7503, 0, 0.5927], ["S", "2a", 0.1482, 0, 0.4147], ["S", "2a", 0.3489, 0, 0.8051], ["S", "2a", 0.6542, 0, 0.9195], ["S", "2a", 0.8519, 0, 0.3023]], "relaxed_in": "r²SCAN", "starting_structure": "a calculated one, made by putting other elements into a structure from the Materials Project or the Crystallography Open Database and relaxing it with the learned potential PET-OMat"}, "ground_state": {"method": "r²SCAN", "program": "dft", "energy_above_hull_meV_per_atom": 0, "magnetic_order": "antiferromagnetic"}, "notes_on_the_results": {"notes": ["Electrons: 0.30 mₑ along b, 57 along c and 63 normal to the bc plane, with a harmonic mean of 0.91. Their density-of-states mass, with all bands and valleys, is 4.80 mₑ. At the edge's own wavevector, the next band of its spin lies 0.02 eV higher. Among the states within 0.1 eV of the edge, that vertical distance is no smaller.", "The gap of these bands, 0.62 eV, is well under HSE06's, 1.15, but HSE06 can overstate the gaps of such compounds, so either may be the nearer.", "The magnetic cell is twice as large as the crystal's primitive cell. That folds the bands, so the next band can be the same one, brought from another wavevector.", "The remaining notes are on the crystal's structure and ground state.", "Without a U, the gap in r²SCAN of a compound with moments on an open d shell can be several times too narrow."]}, "run_times": {"this_property": ["r²SCAN single point with band energies, 6 runs (14 atoms, 192 k-points, spin-polarised): from 33 s (bands at 1 k-point) to 99 s (bands at 320 k-points) on 16 vCPUs (Intel Xeon), summing to 6.1 min.", "BoltzTraP2, band interpolation and Boltzmann transport (14 atoms, 10 bands, 470 irreducible k-points): 11 s on 4 vCPUs (Intel Xeon).", "Together these used 98 vCPU-minutes."]}}